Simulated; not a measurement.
{"series": "A free film of a compound in the phase tetragonal (P4₂/nmc) with (110) faces, 6 layers of cations thick, at its crystal's own lattice, bare", "what_changes": "the compound", "about": "These values are gathered from the members' own records, and the series may have further members that aren't given here. A pair of members is compared in the methods that have both. The methods disagree on it if two put it in opposite orders, each by more than any stated margin, and it's otherwise too close to tell if one is within that margin. Signs are counted likewise. A percentage is null where the mean size is within the margin. Agreement between methods doesn't show that they're right.", "quantities": [{"quantity": "the mean surface energy of its two faces, in J/m²", "methods_and_checks": ["Single points, in VASP unless another code is named, on r²SCAN+rVV10 structures that the learned potential PET-MAD searched, at 0 K with static nuclei. One-shot HSE06 is HSE06's energy and levels on r²SCAN+rVV10's orbitals, without self-consistency. r²SCAN+rVV10's bare surface energies, as means over Wulff shapes, against 17 measured on oxides, nearly all by calorimetry on powders: 28% off on average (our mark is 25%), and 7 are too large in size; the changes between them are 79% off (mark 50%), and 37 of 49 go the right way. This missed our marks. The measurements disagree too: monoclinic ZrO2 has 3.45 J/m² by its heat of solution (Radha et al., 2009), and 1.93 by that of adsorbing water (Drazin and Castro, 2015). r²SCAN+rVV10's shifts of the outer atoms, against 18 from diffraction on TiO2, Al2O3, MgO and ZnO: 64% off on average (our mark is 40%), and 12 are too large in size; 16 of 18 have the right sign. This missed our marks. A search with twice the effort, from another seed, found a lower form, by over 0.02 J/m², in 0 of 40 bare films that keep their phase. The largest gain was 0.00 J/m², or 0% of their mean surface energy. The records give the forms so found, but a film with no such start may have missed as much."], "members": [{"member": "HfO2", "note": "It keeps its phase only while its symmetry is held.", "r²SCAN+rVV10": 2.286, "r²SCAN": 2.0, "PBEsol": 1.924, "LDA": 2.254, "one-shot HSE06": 1.866, "HSE06": 1.862}, {"member": "ZrO2", "note": "A film that we count as having left this phase is 0.54 J/m² lower in r²SCAN+rVV10. Any faces with which it leaves its phase are passed over, so its faces needn't be those that it has at other thicknesses.", "r²SCAN+rVV10": 2.137, "r²SCAN": 1.874, "PBEsol": 1.825, "LDA": 2.152, "one-shot HSE06": 1.785, "HSE06": 1.784}, {"member": "Hf0.5Zr0.5O2", "note": "A film that we count as having left this phase is 0.64 J/m² lower in r²SCAN+rVV10. Any faces with which it leaves its phase are passed over, so its faces needn't be those that it has at other thicknesses.", "r²SCAN+rVV10": 2.193, "r²SCAN": 1.92, "PBEsol": 1.862, "LDA": 2.189, "one-shot HSE06": 1.813, "HSE06": 1.811}], "agreement": {"margin": 0.02, "all methods": {"on_each_member's_sign": {"agree": 3, "disagree": 0}, "on_each_pair's_order": {"agree": 3, "disagree": 0}}, "r²SCAN against r²SCAN+rVV10": {"on_each_member's_sign": {"agree": 3, "disagree": 0}, "on_each_pair's_order": {"agree": 3, "disagree": 0}, "mean_difference": -0.274, "mean_absolute_difference_as_percent_of_the_mean_size": 12.4, "mean_absolute_difference_in_changes_between_members_as_percent_of_their_mean_size": 15.4}, "PBEsol against r²SCAN+rVV10": {"on_each_member's_sign": {"agree": 3, "disagree": 0}, "on_each_pair's_order": {"agree": 3, "disagree": 0}, "mean_difference": -0.335, "mean_absolute_difference_as_percent_of_the_mean_size": 15.2, "mean_absolute_difference_in_changes_between_members_as_percent_of_their_mean_size": 33.6}, "LDA against r²SCAN+rVV10": {"on_each_member's_sign": {"agree": 3, "disagree": 0}, "on_each_pair's_order": {"agree": 3, "disagree": 0}, "mean_difference": -0.007, "mean_absolute_difference_as_percent_of_the_mean_size": 0.8, "mean_absolute_difference_in_changes_between_members_as_percent_of_their_mean_size": 31.5}, "one-shot HSE06 against r²SCAN+rVV10": {"on_each_member's_sign": {"agree": 3, "disagree": 0}, "on_each_pair's_order": {"agree": 3, "disagree": 0}, "mean_difference": -0.384, "mean_absolute_difference_as_percent_of_the_mean_size": 17.4, "mean_absolute_difference_in_changes_between_members_as_percent_of_their_mean_size": 45.6}, "HSE06 against r²SCAN+rVV10": {"on_each_member's_sign": {"agree": 3, "disagree": 0}, "on_each_pair's_order": {"agree": 3, "disagree": 0}, "mean_difference": -0.386, "mean_absolute_difference_as_percent_of_the_mean_size": 17.5, "mean_absolute_difference_in_changes_between_members_as_percent_of_their_mean_size": 47.7}}}, {"quantity": "the film's energy over the compound's usual crystal, in meV per cation", "methods_and_checks": ["Single points, in VASP unless another code is named, on r²SCAN+rVV10 structures that the learned potential PET-MAD searched, at 0 K with static nuclei. One-shot HSE06 is HSE06's energy and levels on r²SCAN+rVV10's orbitals, without self-consistency. r²SCAN+rVV10's bare surface energies, as means over Wulff shapes, against 17 measured on oxides, nearly all by calorimetry on powders: 28% off on average (our mark is 25%), and 7 are too large in size; the changes between them are 79% off (mark 50%), and 37 of 49 go the right way. This missed our marks. The measurements disagree too: monoclinic ZrO2 has 3.45 J/m² by its heat of solution (Radha et al., 2009), and 1.93 by that of adsorbing water (Drazin and Castro, 2015). r²SCAN+rVV10's shifts of the outer atoms, against 18 from diffraction on TiO2, Al2O3, MgO and ZnO: 64% off on average (our mark is 40%), and 12 are too large in size; 16 of 18 have the right sign. This missed our marks. A search with twice the effort, from another seed, found a lower form, by over 0.02 J/m², in 0 of 40 bare films that keep their phase. The largest gain was 0.00 J/m², or 0% of their mean surface energy. The records give the forms so found, but a film with no such start may have missed as much."], "members": [{"member": "HfO2", "note": "It keeps its phase only while its symmetry is held.", "r²SCAN+rVV10": 746.0, "r²SCAN": 688.5, "PBEsol": 655.2, "LDA": 724.1, "one-shot HSE06": 660.2, "HSE06": 658.4}, {"member": "ZrO2", "note": "A film that we count as having left this phase is 0.54 J/m² lower in r²SCAN+rVV10. Any faces with which it leaves its phase are passed over, so its faces needn't be those that it has at other thicknesses.", "r²SCAN+rVV10": 649.0, "r²SCAN": 595.5, "PBEsol": 580.8, "LDA": 647.0, "one-shot HSE06": 587.8, "HSE06": 586.4}, {"member": "Hf0.5Zr0.5O2", "note": "A film that we count as having left this phase is 0.64 J/m² lower in r²SCAN+rVV10. Any faces with which it leaves its phase are passed over, so its faces needn't be those that it has at other thicknesses.", "r²SCAN+rVV10": 693.1, "r²SCAN": 637.9, "PBEsol": 614.8, "LDA": 681.8, "one-shot HSE06": 620.5, "HSE06": 618.8}], "agreement": {"margin": 3.0, "all methods": {"on_each_member's_sign": {"agree": 3, "disagree": 0}, "on_each_pair's_order": {"agree": 3, "disagree": 0}}, "r²SCAN against r²SCAN+rVV10": {"on_each_member's_sign": {"agree": 3, "disagree": 0}, "on_each_pair's_order": {"agree": 3, "disagree": 0}, "mean_difference": -55.4, "mean_absolute_difference_as_percent_of_the_mean_size": 8.0, "mean_absolute_difference_in_changes_between_members_as_percent_of_their_mean_size": 4.1}, "PBEsol against r²SCAN+rVV10": {"on_each_member's_sign": {"agree": 3, "disagree": 0}, "on_each_pair's_order": {"agree": 3, "disagree": 0}, "mean_difference": -79.1, "mean_absolute_difference_as_percent_of_the_mean_size": 11.4, "mean_absolute_difference_in_changes_between_members_as_percent_of_their_mean_size": 23.3}, "LDA against r²SCAN+rVV10": {"on_each_member's_sign": {"agree": 3, "disagree": 0}, "on_each_pair's_order": {"agree": 3, "disagree": 0}, "mean_difference": -11.7, "mean_absolute_difference_as_percent_of_the_mean_size": 1.7, "mean_absolute_difference_in_changes_between_members_as_percent_of_their_mean_size": 20.5}, "one-shot HSE06 against r²SCAN+rVV10": {"on_each_member's_sign": {"agree": 3, "disagree": 0}, "on_each_pair's_order": {"agree": 3, "disagree": 0}, "mean_difference": -73.2, "mean_absolute_difference_as_percent_of_the_mean_size": 10.5, "mean_absolute_difference_in_changes_between_members_as_percent_of_their_mean_size": 25.4}, "HSE06 against r²SCAN+rVV10": {"on_each_member's_sign": {"agree": 3, "disagree": 0}, "on_each_pair's_order": {"agree": 3, "disagree": 0}, "mean_difference": -74.8, "mean_absolute_difference_as_percent_of_the_mean_size": 10.8, "mean_absolute_difference_in_changes_between_members_as_percent_of_their_mean_size": 25.8}}}, {"quantity": "the film's gap, in eV", "methods_and_checks": ["Single points, in VASP unless another code is named, on r²SCAN+rVV10 structures that the learned potential PET-MAD searched, at 0 K with static nuclei. One-shot HSE06 is HSE06's energy and levels on r²SCAN+rVV10's orbitals, without self-consistency. The crystals' ionisation energies in HSE06, one-shot or self-consistent, against 9 from photoemission on oxides and GaN: 7% off on average (our mark is 10%), and 3 are too large in size; the changes between them are 71% off (mark 50%), and 24 of 27 go the right way. This missed our marks. A search with twice the effort, from another seed, found a lower form, by over 0.02 J/m², in 0 of 40 bare films that keep their phase. The largest gain was 0.00 J/m², or 0% of their mean surface energy. The records give the forms so found, but a film with no such start may have missed as much. One-shot gaps are wider than self-consistent ones by 10% in TiO2, 32% in CeO2, and within 5% of them in our other compounds that had both."], "members": [{"member": "HfO2", "note": "It keeps its phase only while its symmetry is held.", "r²SCAN+rVV10": 3.91, "one-shot HSE06": 5.18, "HSE06": 5.05}, {"member": "ZrO2", "note": "A film that we count as having left this phase is 0.54 J/m² lower in r²SCAN+rVV10. Any faces with which it leaves its phase are passed over, so its faces needn't be those that it has at other thicknesses.", "r²SCAN+rVV10": 3.62, "one-shot HSE06": 4.83, "HSE06": 4.71}, {"member": "Hf0.5Zr0.5O2", "note": "A film that we count as having left this phase is 0.64 J/m² lower in r²SCAN+rVV10. Any faces with which it leaves its phase are passed over, so its faces needn't be those that it has at other thicknesses.", "r²SCAN+rVV10": 3.77, "one-shot HSE06": 5.01, "HSE06": 4.89}], "agreement": {"margin": 0.05, "all methods": {"on_each_member's_sign": {"agree": 3, "disagree": 0}, "on_each_pair's_order": {"agree": 3, "disagree": 0}}, "one-shot HSE06 against r²SCAN+rVV10": {"on_each_member's_sign": {"agree": 3, "disagree": 0}, "on_each_pair's_order": {"agree": 3, "disagree": 0}, "mean_difference": 1.24, "mean_absolute_difference_as_percent_of_the_mean_size": 32.9, "mean_absolute_difference_in_changes_between_members_as_percent_of_their_mean_size": 20.7}, "HSE06 against r²SCAN+rVV10": {"on_each_member's_sign": {"agree": 3, "disagree": 0}, "on_each_pair's_order": {"agree": 3, "disagree": 0}, "mean_difference": 1.12, "mean_absolute_difference_as_percent_of_the_mean_size": 29.6, "mean_absolute_difference_in_changes_between_members_as_percent_of_their_mean_size": 17.2}}}, {"quantity": "the crystal's ionisation energy through the film's faces, as their mean, in eV", "methods_and_checks": ["Single points, in VASP unless another code is named, on r²SCAN+rVV10 structures that the learned potential PET-MAD searched, at 0 K with static nuclei. One-shot HSE06 is HSE06's energy and levels on r²SCAN+rVV10's orbitals, without self-consistency. The crystals' ionisation energies in HSE06, one-shot or self-consistent, against 9 from photoemission on oxides and GaN: 7% off on average (our mark is 10%), and 3 are too large in size; the changes between them are 71% off (mark 50%), and 24 of 27 go the right way. This missed our marks. A search with twice the effort, from another seed, found a lower form, by over 0.02 J/m², in 0 of 40 bare films that keep their phase. The largest gain was 0.00 J/m², or 0% of their mean surface energy. The records give the forms so found, but a film with no such start may have missed as much. One-shot gaps are wider than self-consistent ones by 10% in TiO2, 32% in CeO2, and within 5% of them in our other compounds that had both."], "members": [{"member": "HfO2", "note": "It keeps its phase only while its symmetry is held.", "r²SCAN+rVV10": 8.3, "one-shot HSE06": 9.01, "HSE06": 9.04}, {"member": "ZrO2", "note": "A film that we count as having left this phase is 0.54 J/m² lower in r²SCAN+rVV10. Any faces with which it leaves its phase are passed over, so its faces needn't be those that it has at other thicknesses.", "r²SCAN+rVV10": 8.09, "one-shot HSE06": 8.82, "HSE06": 8.84}, {"member": "Hf0.5Zr0.5O2", "note": "A film that we count as having left this phase is 0.64 J/m² lower in r²SCAN+rVV10. Any faces with which it leaves its phase are passed over, so its faces needn't be those that it has at other thicknesses.", "r²SCAN+rVV10": 8.17, "one-shot HSE06": 8.87, "HSE06": 8.89}], "agreement": {"margin": 0.05, "all methods": {"on_each_member's_sign": {"agree": 3, "disagree": 0}, "on_each_pair's_order": {"agree": 2, "disagree": 0, "too_close_to_tell": 1}}, "one-shot HSE06 against r²SCAN+rVV10": {"on_each_member's_sign": {"agree": 3, "disagree": 0}, "on_each_pair's_order": {"agree": 2, "disagree": 0, "too_close_to_tell": 1}, "mean_difference": 0.713, "mean_absolute_difference_as_percent_of_the_mean_size": 8.7, "mean_absolute_difference_in_changes_between_members_as_percent_of_their_mean_size": 14.3}, "HSE06 against r²SCAN+rVV10": {"on_each_member's_sign": {"agree": 3, "disagree": 0}, "on_each_pair's_order": {"agree": 2, "disagree": 0, "too_close_to_tell": 1}, "mean_difference": 0.737, "mean_absolute_difference_as_percent_of_the_mean_size": 9.0, "mean_absolute_difference_in_changes_between_members_as_percent_of_their_mean_size": 14.3}}}, {"quantity": "the mean surface stress, in N/m", "methods_and_checks": ["Single points, in VASP unless another code is named, on r²SCAN+rVV10 structures that the learned potential PET-MAD searched, at 0 K with static nuclei. One-shot HSE06 is HSE06's energy and levels on r²SCAN+rVV10's orbitals, without self-consistency. It hasn't been checked against measurements. A search with twice the effort, from another seed, found a lower form, by over 0.02 J/m², in 0 of 40 bare films that keep their phase. The largest gain was 0.00 J/m², or 0% of their mean surface energy. The records give the forms so found, but a film with no such start may have missed as much."], "members": [{"member": "HfO2", "note": "It keeps its phase only while its symmetry is held.", "r²SCAN+rVV10": 5.54}, {"member": "ZrO2", "note": "A film that we count as having left this phase is 0.54 J/m² lower in r²SCAN+rVV10. Any faces with which it leaves its phase are passed over, so its faces needn't be those that it has at other thicknesses.", "r²SCAN+rVV10": 5.07}, {"member": "Hf0.5Zr0.5O2", "note": "A film that we count as having left this phase is 0.64 J/m² lower in r²SCAN+rVV10. Any faces with which it leaves its phase are passed over, so its faces needn't be those that it has at other thicknesses.", "r²SCAN+rVV10": 5.21}]}]}